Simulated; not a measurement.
{"formula": "K2PtCl6", "space_group": "Fm-3m", "property": "point defect", "of": {"defect": "Cl vacancy"}, "method": {"name": "DD-RSH-CAM supercell at one k-point, with the atoms held where r²SCAN+rVV10 left them after a search in PBEsol, and corrected for its size", "program": "VASP 6.6.1, with our DFT code for the band gap and the permittivities, and pydefect 0.10.1 for the correction", "known_error": "Seven anion vacancies' levels were 0.2 eV from measured ones on average."}, "notes": ["Charges from +1 to −1 were calculated, in a supercell of 54 atoms whose images lie 11.8 Å apart. There, at one mean-value k-point, away from Γ, VASP relaxed five defect structures with PBEsol, and then, with r²SCAN+rVV10, the best at each charge that the defect held. A relaxation stops, often at its first step in the second functional, once it is predicted to gain under 4 meV more in the first or 8 meV in the second, and that gain is counted. One that runs out of steps may have up to 50 meV left. The size correction (after Kumagai and Oba) uses a static permittivity of 6.7.", "The remaining notes are on the crystal's structure and ground state.", "In our tests on compounds of Rh, Ir, Pd, Pt or Au with oxygen or a halogen, the gap in r²SCAN+rVV10 was typically 30 to 50% narrower than HSE06's, which may itself be too wide.", "With spin–orbit coupling a gap in r²SCAN+rVV10 is usually too narrow, so it needn't be nearer the real one than the gap without."], "caution": "Some of these results are doubtful; see the notes after them.", "values": {"host_band_gap_eV": 4.72, "stable_charges": [1, 0, -1], "transition_levels": [{"charges": "+1/0", "above_valence_band_eV": 1.93, "below_conduction_band_eV": 2.79}, {"charges": "0/-1", "above_valence_band_eV": 3.93, "below_conduction_band_eV": 0.79}]}, "structure": {"cell": {"a": 9.661}, "sites": [["K", "8c", 0.25, 0.25, 0.25], ["Pt", "4a", 0, 0, 0], ["Cl", "24e", 0.2407, 0, 0]], "relaxed_in": "r²SCAN+rVV10", "starting_structure": "a measured one from the Crystallography Open Database"}, "ground_state": {"method": "r²SCAN+rVV10", "program": "our DFT code", "energy_above_hull_meV_per_atom": 0, "magnetic_order": "none"}, "notes_on_the_results": {"notes": ["VASP then ran DD-RSH-CAM on three of the defect's structures and on the perfect cell, with the atoms held. Those are the states that were stable in r²SCAN or might become so, and the hybrid hasn't tested any other charge. The valence-band top is the perfect cell's highest level, moved by r²SCAN's step from its k-point to the true top, and the gap of 4.7 eV is DD-RSH-CAM's by our DFT code. These values leave out spin–orbit coupling, which narrows the ground state's gap by 0.13 eV. DD-RSH-CAM's share of exact exchange falls from 100% at short range to 30% at long range, which is the inverse of the crystal's electronic permittivity, and is half way between at 0.4 Å. Where a band edge is made of d levels whose shell isn't full, DD-RSH-CAM's gap can be far too wide: by 1 to 3 eV in the monoxides from MnO to NiO (Liu et al., 2020, J. Phys.: Condens. Matter 32, 015502). In our tests it is 0.7 eV too wide in TiO₂, whose shell is empty, and in LiCoO₂, whose cobalt has no moment, it is 6.5 eV where HSE06 gives 4.2.", "As the Fermi level rises through the gap, the defect's charge goes from +1 to 0, then −1. (+1/0) lies 1.93 eV above the valence-band top and 2.79 eV below the conduction-band bottom. (0/−1) lies 3.93 eV above the valence-band top and 0.79 eV below the conduction-band bottom.", "Counting from the valence-band top, the study from r²SCAN+rVV10's energies, in HSE06's gap of 3.1 eV, has (+1/0) at 1.16 eV; (0/−1) at 2.84 eV. That puts (+1/0) 1.91 eV and (0/−1) 0.23 eV below HSE06's conduction-band bottom.", "At a charge of +1, its nearest Pt (at first 2.33 Å away) moves by under 0.05 Å on average. At a charge of 0, with one unpaired electron and 95% of the atoms' spin on one Pt and one Cl, its nearest Pt (at first 2.33 Å away) moves about 0.1 Å inwards. At a charge of −1, its nearest Pt (at first 2.33 Å away) moves about 0.35 Å inwards.", "In the study in r²SCAN, the last electron at a charge of −1 is bound hardly more deeply, if at all, than one that traps itself in the perfect crystal, which gains 0.26 eV with its self-interaction avoided. So it may belong or pass to the host, and that charge may not be stable.", "The remaining notes are on the crystal's structure and ground state.", "An estimate puts this formula's other structure higher. It rests on a stored DFT result in our DFT code's r²SCAN, shifted by a fit to the scale of our DFT code's r²SCAN+rVV10. Only the shift depends on a structure that a learned potential relaxed."]}, "run_times": {"this_property": ["Our DFT code, r²SCAN DFPT permittivity and Born charges with their ground state (9 atoms, 4×4×4 k-mesh, further k-points of its own for the field's response): 17 s on 4 vCPUs (AMD EPYC).", "Our DFT code, RPA@r²SCAN dielectric matrix at one q-point with its ground state (9 atoms, 4 k-points, 941 empty bands, 150 eV screening cutoff): 30 s on 16 vCPUs (Intel Xeon).", "Our DFT code, DD-RSH-CAM single point (9 atoms, 4×4×4 k-mesh): 22 s on 16 vCPUs (Intel Xeon).", "Our DFT code, r²SCAN single point, 2 runs (9 atoms): 4 s (4×4×4 k-mesh) and 6 s (6×6×6 k-mesh) on 4 vCPUs (AMD EPYC).", "Our DFT code, r²SCAN single point with band energies, 2 runs (9 atoms, 4×4×4 k-mesh): 5 s (bands at 20 k-points) and 6 s (bands at 3 k-points) on 4 vCPUs (AMD EPYC).", "Our DFT code, HSE06 single point (9 atoms, 4×4×4 k-mesh): 14 s on 16 vCPUs (Intel Xeon).", "Our DFT code, r²SCAN single point with band energies (9 atoms, 5×5×5 k-mesh, bands at 4 k-points): 5 s on 4 vCPUs (Intel Xeon).", "Our DFT code, r²SCAN DFPT Γ-point phonons, permittivity and Born charges with their ground state (9 atoms, 4×4×4 k-mesh, further k-points of its own for the field's response): 19 s on 16 vCPUs (Intel Xeon).", "pydefect, finite-size charge corrections, 6 runs: 1 to 2 s each on 4 vCPUs, summing to 10 s.", "Its runs, timed or not, include those on the perfect crystal, and the semilocal search for the defect's structures."]}}